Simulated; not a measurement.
{"series": "Sb adatoms at a close-packed step of metals' fcc (100) faces", "what_changes": "the substrate's metal", "about": "These values are gathered from the members' own records, and the series may have further members that aren't given here. A pair of members is compared in the methods that have both. The methods disagree on it if two put it in opposite orders, each by more than any stated margin, and it's otherwise too close to tell if one is within that margin. Signs are counted likewise. A percentage is null where the mean size is within the margin. Agreement between methods doesn't show that they're right.", "quantities": [{"quantity": "barrier for hopping along the step's foot, in eV", "methods_and_checks": ["Plane-wave PAW in the DFT code. Sites and paths were searched on a learned potential that was corrected to each member's first method, and were converged in every semilocal one, while any hybrid's values are single points. The steps lie only four to six rows apart, and wider terraces weren't tried. That, the slab's thinness and its k-mesh can each move a small value by a large part of itself. A barrier for hopping is the highest saddle on the lowest route that was found from the adatom's lowest site to a copy of it, less that site's energy. Against 5 measured barriers along steps, r²SCAN+rVV10's median error is 35% (0.27 eV), and against 10 measured Ehrlich–Schwoebel barriers it is 0.15 eV (120% of their mean size), with 0.68 eV the worst. PBEsol's are 39% and 136%, and RPBE's 30% and 98%. Always guessing the median measured value would err by 18% and 0.05 eV (44%), so both miss our marks. It was noticed afterwards that one measured descent probably counts from a trap at the step's brink. Counted so, r²SCAN+rVV10's median error falls to 0.10 eV (85%), which still misses. Real steps have kinks, at which descent can be easier."], "members": [{"member": "Al(100)", "r²SCAN+rVV10": 0.424, "PBEsol": 0.383, "RPBE": 0.365}, {"member": "fcc Co(100)", "RPBE": 0.304, "r²SCAN+rVV10": 0.281}, {"member": "Ni(100)", "RPBE": 0.36, "r²SCAN+rVV10": 0.475}, {"member": "Cu(100)", "r²SCAN+rVV10": 0.305, "PBEsol": 0.302, "RPBE": 0.268}, {"member": "Rh(100)", "note": "Its own record lists a doubt.", "PBEsol": 0.614, "r²SCAN+rVV10": 0.632, "RPBE": 0.555}, {"member": "Pd(100)", "note": "Its own record lists a doubt.", "PBEsol": 0.6, "r²SCAN+rVV10": 0.594, "RPBE": 0.539}, {"member": "Ag(100)", "r²SCAN+rVV10": 0.376, "PBEsol": 0.4, "RPBE": 0.346}, {"member": "Ir(100)", "r²SCAN+rVV10": 0.669, "PBEsol": 0.636, "RPBE": 0.589}, {"member": "Pt(100)", "note": "Its own record lists a doubt.", "r²SCAN+rVV10": 0.659, "PBEsol": 0.64, "RPBE": 0.594}, {"member": "Au(100)", "r²SCAN+rVV10": 0.457, "PBEsol": 0.482, "RPBE": 0.392}], "agreement": {"margin": 0.02, "RPBE against r²SCAN+rVV10": {"on_each_member's_sign": {"agree": 10, "disagree": 0}, "on_each_pair's_order": {"agree": 38, "disagree": 1, "too_close_to_tell": 6}, "mean_difference": -0.056, "mean_absolute_difference_as_percent_of_the_mean_size": 12.4, "mean_absolute_difference_in_changes_between_members_as_percent_of_their_mean_size": 23.5}, "PBEsol against r²SCAN+rVV10": {"on_each_member's_sign": {"agree": 8, "disagree": 0}, "on_each_pair's_order": {"agree": 25, "disagree": 0, "too_close_to_tell": 3}, "mean_difference": -0.00738, "mean_absolute_difference_as_percent_of_the_mean_size": 4.1, "mean_absolute_difference_in_changes_between_members_as_percent_of_their_mean_size": 17.7}}}, {"quantity": "Ehrlich–Schwoebel barrier, by a hop, in eV", "methods_and_checks": ["Plane-wave PAW in the DFT code. Sites and paths were searched on a learned potential that was corrected to each member's first method, and were converged in every semilocal one, while any hybrid's values are single points. The steps lie only four to six rows apart, and wider terraces weren't tried. That, the slab's thinness and its k-mesh can each move a small value by a large part of itself. An Ehrlich–Schwoebel barrier is the descent's saddle less that of the terrace's hop. Against 5 measured barriers along steps, r²SCAN+rVV10's median error is 35% (0.27 eV), and against 10 measured Ehrlich–Schwoebel barriers it is 0.15 eV (120% of their mean size), with 0.68 eV the worst. PBEsol's are 39% and 136%, and RPBE's 30% and 98%. Always guessing the median measured value would err by 18% and 0.05 eV (44%), so both miss our marks. It was noticed afterwards that one measured descent probably counts from a trap at the step's brink. Counted so, r²SCAN+rVV10's median error falls to 0.10 eV (85%), which still misses. Real steps have kinks, at which descent can be easier."], "members": [{"member": "Al(100)", "r²SCAN+rVV10": 0.216, "PBEsol": 0.238, "RPBE": 0.142}, {"member": "fcc Co(100)", "RPBE": 0.325, "r²SCAN+rVV10": 0.221}, {"member": "Ni(100)", "RPBE": 0.38, "r²SCAN+rVV10": 0.634}, {"member": "Cu(100)", "r²SCAN+rVV10": 0.474, "PBEsol": 0.468, "RPBE": 0.359}, {"member": "Rh(100)", "note": "Its own record lists a doubt.", "PBEsol": 0.422, "r²SCAN+rVV10": 0.459, "RPBE": 0.333}, {"member": "Pd(100)", "note": "Its own record lists a doubt.", "PBEsol": 0.419, "r²SCAN+rVV10": 0.473, "RPBE": 0.346}, {"member": "Ag(100)", "r²SCAN+rVV10": 0.39, "PBEsol": 0.385, "RPBE": 0.3}, {"member": "Ir(100)", "r²SCAN+rVV10": 0.256, "PBEsol": 0.234, "RPBE": 0.169}, {"member": "Pt(100)", "note": "Its own record lists a doubt.", "r²SCAN+rVV10": 0.186, "PBEsol": 0.176, "RPBE": 0.112}, {"member": "Au(100)", "r²SCAN+rVV10": 0.177, "PBEsol": 0.204, "RPBE": 0.108}], "agreement": {"margin": 0.02, "RPBE against r²SCAN+rVV10": {"on_each_member's_sign": {"agree": 10, "disagree": 0}, "on_each_pair's_order": {"agree": 37, "disagree": 2, "too_close_to_tell": 6}, "mean_difference": -0.0912, "mean_absolute_difference_as_percent_of_the_mean_size": 32.1, "mean_absolute_difference_in_changes_between_members_as_percent_of_their_mean_size": 48.6}, "PBEsol against r²SCAN+rVV10": {"on_each_member's_sign": {"agree": 8, "disagree": 0}, "on_each_pair's_order": {"agree": 23, "disagree": 0, "too_close_to_tell": 5}, "mean_difference": -0.0106, "mean_absolute_difference_as_percent_of_the_mean_size": 7.0, "mean_absolute_difference_in_changes_between_members_as_percent_of_their_mean_size": 21.0}}}, {"quantity": "Ehrlich–Schwoebel barrier, by exchange, in eV", "methods_and_checks": ["Plane-wave PAW in the DFT code. Sites and paths were searched on a learned potential that was corrected to each member's first method, and were converged in every semilocal one, while any hybrid's values are single points. The steps lie only four to six rows apart, and wider terraces weren't tried. That, the slab's thinness and its k-mesh can each move a small value by a large part of itself. An Ehrlich–Schwoebel barrier is the descent's saddle less that of the terrace's hop. Against 5 measured barriers along steps, r²SCAN+rVV10's median error is 35% (0.27 eV), and against 10 measured Ehrlich–Schwoebel barriers it is 0.15 eV (120% of their mean size), with 0.68 eV the worst. PBEsol's are 39% and 136%, and RPBE's 30% and 98%. Always guessing the median measured value would err by 18% and 0.05 eV (44%), so both miss our marks. It was noticed afterwards that one measured descent probably counts from a trap at the step's brink. Counted so, r²SCAN+rVV10's median error falls to 0.10 eV (85%), which still misses. Real steps have kinks, at which descent can be easier."], "members": [{"member": "Al(100)", "r²SCAN+rVV10": 0.434, "PBEsol": 0.402, "RPBE": 0.408}, {"member": "fcc Co(100)", "RPBE": 0.333, "r²SCAN+rVV10": 0.175}, {"member": "Ni(100)", "RPBE": 0.205, "r²SCAN+rVV10": 0.319}, {"member": "Cu(100)", "r²SCAN+rVV10": -0.13, "PBEsol": -0.131, "RPBE": -0.164}, {"member": "Rh(100)", "note": "Its own record lists a doubt.", "PBEsol": 0.534, "r²SCAN+rVV10": 0.457, "RPBE": 0.43}, {"member": "Pd(100)", "note": "Its own record lists a doubt.", "PBEsol": -0.381, "r²SCAN+rVV10": -0.364, "RPBE": -0.435}, {"member": "Ag(100)", "r²SCAN+rVV10": -0.249, "PBEsol": -0.266, "RPBE": -0.264}, {"member": "Pt(100)", "note": "Its own record lists a doubt.", "r²SCAN+rVV10": 0.296, "PBEsol": 0.333, "RPBE": 0.255}, {"member": "Au(100)", "r²SCAN+rVV10": -0.026, "PBEsol": -0.028, "RPBE": -0.088}], "agreement": {"margin": 0.02, "RPBE against r²SCAN+rVV10": {"on_each_member's_sign": {"agree": 9, "disagree": 0}, "on_each_pair's_order": {"agree": 33, "disagree": 3}, "mean_difference": -0.0258, "mean_absolute_difference_as_percent_of_the_mean_size": 22.4, "mean_absolute_difference_in_changes_between_members_as_percent_of_their_mean_size": 20.5}, "PBEsol against r²SCAN+rVV10": {"on_each_member's_sign": {"agree": 7, "disagree": 0}, "on_each_pair's_order": {"agree": 21, "disagree": 0}, "mean_difference": 0.00643, "mean_absolute_difference_as_percent_of_the_mean_size": 9.4, "mean_absolute_difference_in_changes_between_members_as_percent_of_their_mean_size": 10.6}}}, {"quantity": "energy at the step's foot, from the terrace, in eV", "methods_and_checks": ["Plane-wave PAW in the DFT code. Sites and paths were searched on a learned potential that was corrected to each member's first method, and were converged in every semilocal one, while any hybrid's values are single points. The steps lie only four to six rows apart, and wider terraces weren't tried. That, the slab's thinness and its k-mesh can each move a small value by a large part of itself. It is negative where the step's foot binds the adatom more strongly than the terrace does. It wasn't checked against measurements."], "members": [{"member": "Al(100)", "r²SCAN+rVV10": 0.004, "PBEsol": -0.063, "RPBE": 0.031}, {"member": "fcc Co(100)", "RPBE": -0.271, "r²SCAN+rVV10": -0.52}, {"member": "Ni(100)", "RPBE": -0.203, "r²SCAN+rVV10": -0.245}, {"member": "Cu(100)", "r²SCAN+rVV10": -0.348, "PBEsol": -0.347, "RPBE": -0.227}, {"member": "Rh(100)", "note": "Its own record lists a doubt.", "PBEsol": -0.227, "r²SCAN+rVV10": -0.213, "RPBE": -0.131}, {"member": "Pd(100)", "note": "Its own record lists a doubt.", "PBEsol": -0.323, "r²SCAN+rVV10": -0.275, "RPBE": -0.215}, {"member": "Ag(100)", "r²SCAN+rVV10": -0.203, "PBEsol": -0.207, "RPBE": -0.074}, {"member": "Ir(100)", "r²SCAN+rVV10": 0.114, "PBEsol": 0.076, "RPBE": 0.169}, {"member": "Pt(100)", "note": "Its own record lists a doubt.", "r²SCAN+rVV10": 0.088, "PBEsol": 0.073, "RPBE": 0.143}, {"member": "Au(100)", "r²SCAN+rVV10": 0.095, "PBEsol": 0.08, "RPBE": 0.163}], "agreement": {"margin": 0.02, "RPBE against r²SCAN+rVV10": {"on_each_member's_sign": {"agree": 9, "disagree": 0, "too_close_to_tell": 1}, "on_each_pair's_order": {"agree": 40, "disagree": 0, "too_close_to_tell": 5}, "mean_difference": 0.0888, "mean_absolute_difference_as_percent_of_the_mean_size": 42.2, "mean_absolute_difference_in_changes_between_members_as_percent_of_their_mean_size": 26.6}, "PBEsol against r²SCAN+rVV10": {"on_each_member's_sign": {"agree": 7, "disagree": 0, "too_close_to_tell": 1}, "on_each_pair's_order": {"agree": 24, "disagree": 0, "too_close_to_tell": 4}, "mean_difference": -0.025, "mean_absolute_difference_as_percent_of_the_mean_size": 15.1, "mean_absolute_difference_in_changes_between_members_as_percent_of_their_mean_size": 12.4}}}, {"quantity": "adsorption energy at the step's foot, in eV", "methods_and_checks": ["Plane-wave PAW in the DFT code. Sites and paths were searched on a learned potential that was corrected to each member's first method, and were converged in every semilocal one, while any hybrid's values are single points. The steps lie only four to six rows apart, and wider terraces weren't tried. That, the slab's thinness and its k-mesh can each move a small value by a large part of itself. An adsorption energy is from the clean slab and the free atom, and is negative where the atom binds. Against 26 measured adsorption energies of metal atoms, nearly all on metals, r²SCAN+rVV10's median error is 26% (0.53 eV; always guessing the measured median gives 15%), and it binds too strongly in 21. That misses our mark of 10%."], "members": [{"member": "Al(100)", "r²SCAN+rVV10": -3.615, "PBEsol": -3.902, "RPBE": -3.036}, {"member": "fcc Co(100)", "RPBE": -3.968, "r²SCAN+rVV10": -4.688}, {"member": "Ni(100)", "RPBE": -4.194, "r²SCAN+rVV10": -5.041}, {"member": "Cu(100)", "r²SCAN+rVV10": -4.225, "PBEsol": -4.423, "RPBE": -3.304}, {"member": "Rh(100)", "note": "Its own record lists a doubt.", "PBEsol": -6.012, "r²SCAN+rVV10": -5.801, "RPBE": -4.795}, {"member": "Pd(100)", "note": "Its own record lists a doubt.", "PBEsol": -5.93, "r²SCAN+rVV10": -5.569, "RPBE": -4.64}, {"member": "Ag(100)", "r²SCAN+rVV10": -3.488, "PBEsol": -3.772, "RPBE": -2.611}, {"member": "Ir(100)", "r²SCAN+rVV10": -5.831, "PBEsol": -5.989, "RPBE": -4.812}, {"member": "Pt(100)", "note": "Its own record lists a doubt.", "r²SCAN+rVV10": -5.716, "PBEsol": -5.895, "RPBE": -4.709}, {"member": "Au(100)", "r²SCAN+rVV10": -3.773, "PBEsol": -4.122, "RPBE": -2.936}], "agreement": {"margin": 0.02, "all methods": {"on_each_member's_sign": {"agree": 10, "disagree": 0}, "on_each_pair's_order": {"agree": 42, "disagree": 3}}, "RPBE against r²SCAN+rVV10": {"on_each_member's_sign": {"agree": 10, "disagree": 0}, "on_each_pair's_order": {"agree": 43, "disagree": 1, "too_close_to_tell": 1}, "mean_difference": 0.874, "mean_absolute_difference_as_percent_of_the_mean_size": 18.3, "mean_absolute_difference_in_changes_between_members_as_percent_of_their_mean_size": 14.1}, "PBEsol against r²SCAN+rVV10": {"on_each_member's_sign": {"agree": 8, "disagree": 0}, "on_each_pair's_order": {"agree": 26, "disagree": 2}, "mean_difference": -0.253, "mean_absolute_difference_as_percent_of_the_mean_size": 5.3, "mean_absolute_difference_in_changes_between_members_as_percent_of_their_mean_size": 7.6}}}]}